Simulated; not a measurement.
{"formula": "NaBiGe2Cl8", "space_group": "P-1", "property": "effective masses", "method": {"name": "r²SCAN+rVV10 without spin–orbit coupling or phonons, as the bare bands' conductivity masses, averaged over each edge's carriers at 300 K", "program": "The DFT code and BoltzTraP2 26.3.1", "known_error": "Without spin–orbit coupling, masses in compounds of Tl, Pb, Bi, Po or At can be far off, and in our tests on two lead chalcogenides were about four times the measured ones or more."}, "notes": ["A carrier's mass is the harmonic mean over directions.", "The distance to the next band is the least at one k-point, among the states within 0.1 eV of the edge.", "Spin–orbit coupling on its heavy atoms can change the masses markedly.", "Coordinates of k are in the reciprocal axes of the conventional cell.", "The remaining notes are on the crystal's structure and ground state.", "Without spin–orbit coupling, the gap in r²SCAN+rVV10 of a compound of Pb, Bi or Po can be far wider than the real one, as it is in PbTe and Bi₂Te₃.", "With spin–orbit coupling a gap in r²SCAN+rVV10 is usually too narrow, so it needn't be nearer the real one than the gap without."], "structure": {"cell": {"a": 6.021, "b": 6.591, "c": 8.251, "alpha": 89.21, "beta": 89.78, "gamma": 88.55}, "sites": [["Na", "1a", 0, 0, 0], ["Bi", "1b", 0, 0, 0.5], ["Ge", "2i", 0.4821, 0.4691, 0.2404], ["Cl", "2i", 0.2215, 0.8147, 0.2551], ["Cl", "2i", 0.2742, 0.8729, 0.7453], ["Cl", "2i", 0.2488, 0.3395, 0.4639], ["Cl", "2i", 0.2634, 0.3446, 0.0369]], "relaxed_in": "r²SCAN+rVV10", "starting_structure": "a calculated one from the Alexandria database"}, "values": {"electron_mass_mₑ": 1.1, "electron_masses_by_direction_mₑ": {"at 8° from [1−10]": 0.46, "at 4° from [11−1]": 2.8, "at 5° from [111]": 4.4}, "electron_density_of_states_mass_mₑ": 1.9, "effective_density_of_conduction_states_at_300_K_per_cm3": 6.5e+19, "conduction_bottom_at": "zone-boundary point k = (0, 0.5, 0)", "distance_to_the_next_conduction_band_eV": 0.16, "hole_mass_mₑ": 1.2, "hole_masses_by_direction_mₑ": {"at 23° from [11−1]": 0.88, "at 16° from [011]": 1.0, "at 19° from [1−10]": 3.0}, "hole_density_of_states_mass_mₑ": 1.4, "effective_density_of_valence_states_at_300_K_per_cm3": 4e+19, "valence_top_at": "zone-boundary point k = (0, 0, 0.5)", "distance_to_the_next_valence_band_eV": 0.28}, "ground_state": {"method": "r²SCAN+rVV10", "program": "dft", "energy_above_hull_meV_per_atom": 35, "magnetic_order": "none"}, "run_times": {"this_property": ["r²SCAN+rVV10 single point with band energies, 5 runs (12 atoms, 32 k-points): from 8 s (bands at 299 k-points) to 44 s (bands at 320 k-points) on 16 vCPUs, summing to 1.7 min.", "BoltzTraP2, band interpolation and Boltzmann transport (12 atoms, 4 bands, 607 irreducible k-points): 5 s on 4 vCPUs (AMD EPYC).", "Together these used 28 vCPU-minutes."]}}